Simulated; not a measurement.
{"formula": "Ba3ScNb2O9", "space_group": "P-3m1", "property": "plasma frequency and Fermi velocity", "method": {"name": "r²SCAN", "program": "The DFT code and BoltzTraP2 26.3.1", "known_error": "In our tests on 28 metals, its plasma frequencies missed the measured ones by 13% in the median and were mostly too high, most of all in the magnets Fe and FeSn, at 1.7 and 2.6 times the measured."}, "notes": ["BoltzTraP2 interpolated the bands from 306 irreducible k-points. The sums over the Fermi surface are at 300 K, without spin–orbit coupling. The plasma frequency is Drude's, unscreened. All electrons are taken to have one mean free path λ, which isn't calculated. Correlations that make electrons heavier are left out."], "caution": "The crystal's structure or ground state is in some doubt; see the notes after the results.", "values": {"plasma_frequency_eV": 2.77, "rms_fermi_velocity_1e5_m_per_s": 4.19, "resistivity_times_mean_free_path_1e-16_ohm_m2": 27.0, "lowest_plasma_frequency_eV": 2.68, "highest_plasma_frequency_eV": 2.81, "resistivity_times_mean_free_path_along_best_axis_1e-16_ohm_m2": 26.6, "resistivity_times_mean_free_path_along_worst_axis_1e-16_ohm_m2": 27.7}, "structure": {"cell": {"a": 5.818, "c": 7.125}, "sites": [["Ba", "1a", 0, 0, 0], ["Ba", "2d", "1/3", "2/3", 0.3354], ["Sc", "1b", 0, 0, 0.5], ["Nb", "2d", "1/3", "2/3", 0.8304], ["O", "3e", 0.5, 0, 0], ["O", "6i", 0.1709, 0.8291, 0.6731]], "relaxed_in": "r²SCAN", "starting_structure": "a calculated one from the Alexandria database"}, "ground_state": {"method": "r²SCAN", "program": "dft", "energy_above_hull_meV_per_atom": 6, "magnetic_order": "none", "kind_of_order_is_decided_in_this_method": false}, "notes_on_the_results": {"notes": ["The plasma frequency is 2.81 eV in the ab plane and 2.68 along c, with a root mean square of 2.77. On their own k-mesh, these sums have 0.23 states per eV and atom at the Fermi level.", "The resistivity times λ is 26.6 × 10⁻¹⁶ Ω m² in the ab plane and 27.7 along c, with a harmonic mean of 27.0.", "The remaining notes are on the crystal's structure and ground state.", "The magnetic order is undecided, since the lowest states are too close to rank with confidence.", "The ground state's Fermi level lies about 0.4 eV above a gap of about 3.0 eV, with 1 electron between them for every 15 atoms."]}, "run_times": {"this_property": ["r²SCAN single point with band energies, 5 runs (15 atoms, 288 k-points): from 8 s (bands at 55 k-points) to 29 s (bands at 320 k-points) on 16 vCPUs (AMD EPYC), summing to 85 s.", "BoltzTraP2, band interpolation and Boltzmann transport, 3 runs (15 atoms, 3 bands): from 2 s (55 irreducible k-points) to 3 s (101 irreducible k-points) on 4 vCPUs (Intel Xeon), summing to 7 s.", "Together these used 23 vCPU-minutes."]}}